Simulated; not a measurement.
{"conductor": "CoSi2 (fluorite)", "boundary": "Σ11 (113)[1-10] symmetric tilt boundary", "disorientation_deg": 50.5, "guest": "Al in place of Si", "series": ["The resistance that guests add to the Σ11 (113)[1-10] symmetric tilt boundary of CoSi2 (fluorite)", "The resistance that Al adds to conductors' grain boundaries"], "method": "Landauer transmission at zero bias between two semi-infinite perfect crystals, from plane-wave PAW DFT in our DFT code, in r²SCAN, PBEsol and LAK (the meta-GGA of Lebeda, Aschebrock and Kümmel), all on one structure. The junction's potential comes from a slab of 181 atoms, with about 15 Å or more of each crystal, k-points that span 38 Å or more, a Gaussian smearing of 0.1 eV and no search for lower electronic states. Each crystal's potential comes from a bulk run of its own. The plane waves fade out smoothly around 510 eV in r²SCAN, 390 eV in PBEsol and 570 eV in LAK. The conductance per area, G, is averaged over the electrons' energies at 300 K, with the atoms at rest, and is summed over 435 inequivalent k-points in r²SCAN, which the program refined. With G₁ and G₂ the perfect crystals' ballistic conductances, the specific resistance is 1/G − (1/G₁ + 1/G₂)/2, a formula that takes the arriving electrons' directions to be randomised. 1 fΩ m² is 10⁻¹⁵ Ω m². Those sizes and methods are of the cell with 2.13 guests per nm². The clean boundary has the same cutoffs, in its own repeat.", "structure_found_by": "The clean boundary is flat, ordered and at 0 K. 2,272 trials on interatomic potentials, ranked by the learned potential PET-MAD, proposed its forms, at the crystal's own composition. r²SCAN relaxed the best in a periodic bicrystal, whose boundaries are about 12 Å apart, and this is the lowest that ended soundly, or the simplest that ties with it. It was then set between two perfect crystals at r²SCAN's lattice, which were held at the offset of that bicrystal's grains, and r²SCAN relaxed the 18 Å between them again, in a slab with about 7 Å or more of each. At 1.07 guests per nm², a learned potential proposed the guest's sites, r²SCAN relaxed 13 of them, and the lowest sound one was taken. Each denser cell starts from that site in a smaller repeat, with no new search, so it needn't be the lowest form at its coverage, and whether it would form wasn't calculated. Every cell was relaxed as a bicrystal with guests at one of its two boundaries, whose grains could part and slide, and then between perfect crystals as the clean one was. The guests are an ordered array, and not a random one. The dilute guest had no moment over 0.1 μB, so no cell has spin.", "tests": "On 15 ordered grain boundaries in 11 conductors, 25 Å of each crystal in the slab changed the resistance by at most 0.5%. Relaxing a region about 10 Å thicker around each of those boundaries changed its resistance by at most 2%. As a second code, SIESTA with TBtrans repeated 200 of our smaller ordered boundaries in PBEsol, on the same structures and by the same formula. Of those, 95 had a guest, and 183 were drawn at random. It gave no result on 2 more. Our DFT code's whole resistance differed from SIESTA's by a median 1.3%, and by at most 20%. In seven null tests, in which the guest was the host's own atom in a shaken supercell, the resistance came within 1.5% of the clean boundary's, and our margin for a real change is twice that. Without the refined run, what the guests add in the main method moved by a median 0.2% of the clean boundary's resistance, and by at most 3%, in 51 cells of 19 cases. A null test at copper's coherent twin was then 3.6% off, so without that run the margin is 7% at a boundary that reflects under a tenth.", "lab_check": "We found no usable measurement of what a known amount of an impurity adds to a boundary's resistance. On elemental metals' clean boundaries this method missed its lab check, as in earlier studies, since real polycrystals resisted up to several times as much.", "the_dilute_site": {"about": "In r²SCAN, PBEsol and RPBE, on r²SCAN's structures, scaled to each method's lattice, at a fixed length and at 0 K. A negative energy favours the boundary over the guest's lowest such site in the bulk. In 20 tests, twice the area moved such an energy by about 0.04 eV on average (3 to 6% of the mean size), and by 0.2 eV at most. The lab check above isn't of these energies.", "sort": "in place of Si", "distance_from_the_boundary's_plane_A": 1.42, "segregation_energy_eV": {"r²SCAN": -0.64, "PBEsol": -0.58, "RPBE": -0.55}}, "by_coverage": [{"guests_per_nm2": 1.07, "guests'_spacing_along_their_rows_and_between_those_A": [8.4, 11.1], "doubts": ["Some of these results are doubtful; see the notes after them."], "results": {"r²SCAN": {"specific_resistance_fOhm_m2": 1.73, "conductance_per_fOhm_m2": 0.3362, "perfect_crystal's_ballistic_conductance_per_fOhm_m2": 0.802, "percent_of_channels_reflected": 58.1, "program's_estimate_of_the_k_sum's_error_in_the_conductance_percent": 0.5}, "PBEsol": {"specific_resistance_fOhm_m2": 1.64, "conductance_per_fOhm_m2": 0.3476, "perfect_crystal's_ballistic_conductance_per_fOhm_m2": 0.811, "percent_of_channels_reflected": 57.1, "program's_estimate_of_the_k_sum's_error_in_the_conductance_percent": 0.5}, "LAK": {"specific_resistance_fOhm_m2": 1.79, "conductance_per_fOhm_m2": 0.3286, "perfect_crystal's_ballistic_conductance_per_fOhm_m2": 0.795, "percent_of_channels_reflected": 58.7, "program's_estimate_of_the_k_sum's_error_in_the_conductance_percent": 0.5}}, "clean_boundary's_specific_resistance_fOhm_m2": {"r²SCAN": 1.99, "PBEsol": 1.87, "LAK": 2.06}, "added_resistance_fOhm_m2": {"r²SCAN": -0.26, "PBEsol": -0.23, "LAK": -0.28}, "added_as_percent_of_the_clean": {"r²SCAN": -13, "PBEsol": -12, "LAK": -13}, "agreement": "All 3 methods with a value have it lower the resistance, by 12% to 13%.", "in_r²SCAN": {"guest's_neighbours_within_1.25_times_its_shortest_bonds_A": {"Co": [2.42, 2.51, 2.53, 2.56], "Si": [2.55, 2.55, 2.58, 2.63, 2.8, 2.94]}, "widening_over_the_clean_boundary_A": 0.01, "grains'_slide_from_the_start_A": 0.01, "largest_change_in_a_distance_under_3.5_A_from_the_start_A": 0.01, "guest's_Bader_charge_e": "left out, as the program doubted its basins"}, "notes_on_the_results": {"doubts": ["In r²SCAN and PBEsol and LAK this cell or the clean one lacks the second, refined self-consistent run, so their difference is less sure."]}}, {"guests_per_nm2": 2.13, "guests'_spacing_along_their_rows_and_between_those_A": [6.5, 7.2], "doubts": ["Some of these results are doubtful; see the notes after them."], "results": {"r²SCAN": {"specific_resistance_fOhm_m2": 1.55, "conductance_per_fOhm_m2": 0.3578, "perfect_crystal's_ballistic_conductance_per_fOhm_m2": 0.802, "percent_of_channels_reflected": 55.4, "program's_estimate_of_the_k_sum's_error_in_the_conductance_percent": 0.5}, "PBEsol": {"specific_resistance_fOhm_m2": 1.48, "conductance_per_fOhm_m2": 0.3678, "perfect_crystal's_ballistic_conductance_per_fOhm_m2": 0.81, "percent_of_channels_reflected": 54.6, "program's_estimate_of_the_k_sum's_error_in_the_conductance_percent": 0.5}, "LAK": {"specific_resistance_fOhm_m2": 1.59, "conductance_per_fOhm_m2": 0.3518, "perfect_crystal's_ballistic_conductance_per_fOhm_m2": 0.796, "percent_of_channels_reflected": 55.8, "program's_estimate_of_the_k_sum's_error_in_the_conductance_percent": 0.5}}, "clean_boundary's_specific_resistance_fOhm_m2": {"r²SCAN": 1.99, "PBEsol": 1.87, "LAK": 2.06}, "added_resistance_fOhm_m2": {"r²SCAN": -0.44, "PBEsol": -0.39, "LAK": -0.48}, "added_as_percent_of_the_clean": {"r²SCAN": -22, "PBEsol": -21, "LAK": -23}, "agreement": "All 3 methods with a value have it lower the resistance, by 21% to 23%.", "in_r²SCAN": {"guest's_neighbours_within_1.25_times_its_shortest_bonds_A": {"Co": [2.43, 2.5, 2.52, 2.56], "Si": [2.55, 2.55, 2.57, 2.63, 2.8, 2.95]}, "widening_over_the_clean_boundary_A": 0.02, "grains'_slide_from_the_start_A": 0.03, "largest_change_in_a_distance_under_3.5_A_from_the_start_A": 0.08, "guest's_Bader_charge_e": "left out, as the program doubted its basins"}, "notes_on_the_results": {"doubts": ["In r²SCAN and PBEsol and LAK this cell or the clean one lacks the second, refined self-consistent run, so their difference is less sure."]}}], "the_boundary": {"about": "In r²SCAN, for the clean boundary in the periodic bicrystal. A bond joins unlike atoms within 2.88 Å. An atom is disturbed if its neighbours lie, as a root mean square, over a tenth of the shortest bond from their places in either grain.", "lattice_constants_A": [5.316, 5.316, 5.316], "energy_J_m2": 1.024, "excess_volume_A3_per_A2": 0.06, "repeat's_area_A2": 46.9, "the_boundary's_plane_is": "no mirror or glide plane", "disturbed_atoms_per_nm2": 44.8, "net_bonds_missing_per_nm2": -2.1, "shortest_distances_A": {"bicrystal": {"Co–Co": 2.54, "Co–Si": 2.19, "Si–Si": 2.24}, "bulk": {"Co–Co": 3.76, "Co–Si": 2.3, "Si–Si": 2.66}}}, "structure_at_2.13_guests_per_nm2": {"guest's_place_among_the_atoms_between_counted_from_0": 29, "repeat_in_the_plane_A": [[7.5173, 0.0, 0.0], [1.8793, 6.233, 0.0]], "lower_crystal": {"fills_the_heights_below_A": 2.793, "vectors_A": [[-3.7587, 0.0, 0.0], [1.8793, -6.233, 0.0], [1.8793, -2.8332, 1.6027]], "atoms_A": [["Co", 5.638, 0.635, 0.389], ["Si", 5.638, 1.768, 2.392], ["Si", 5.638, 4.035, 6.399]]}, "atoms_between_A": [["Si", 7.517, 3.465, 3.195], ["Si", 3.759, 3.465, 3.197], ["Co", 3.761, 1.196, 3.591], ["Co", 7.515, 1.196, 3.591], ["Si", 1.878, 5.164, 3.999], ["Si", 5.639, 5.162, 4.003], ["Si", 1.879, 0.621, 4.772], ["Si", 5.638, 0.629, 4.789], ["Co", 7.52, 4.597, 5.211], ["Co", 3.756, 4.596, 5.211], ["Si", 3.765, 2.326, 5.596], ["Si", 7.51, 2.33, 5.589], ["Si", 5.636, 4.037, 6.415], ["Si", 1.88, 4.044, 6.418], ["Co", 1.878, 1.743, 6.762], ["Co", 5.636, 1.747, 6.798], ["Si", 3.754, 5.719, 7.22], ["Si", 7.524, 5.718, 7.217], ["Si", 7.521, 1.189, 7.974], ["Si", 3.752, 1.183, 8.006], ["Co", 5.641, 5.161, 8.443], ["Co", 1.878, 5.178, 8.49], ["Si", 1.886, 2.87, 8.688], ["Si", 5.63, 2.899, 8.747], ["Si", 7.45, 4.624, 9.662], ["Si", 3.835, 4.626, 9.686], ["Co", 7.545, 2.344, 10.007], ["Co", 3.732, 2.348, 10.02], ["Si", 7.485, 0.066, 10.49], ["Al", 5.662, 6.143, 10.665], ["Co", 1.876, 4.023, 10.763], ["Si", 1.878, 1.571, 10.96], ["Si", 5.641, 1.746, 10.967], ["Co", 7.662, 5.642, 12.087], ["Co", 3.624, 5.602, 12.116], ["Si", 3.62, 3.243, 12.13], ["Si", 7.653, 3.263, 12.136], ["Si", 5.66, 1.537, 13.204], ["Si", 1.861, 1.479, 13.234], ["Si", 5.647, 6.036, 13.465], ["Si", 1.872, 6.128, 13.648], ["Co", 3.752, 2.151, 14.122], ["Co", 7.527, 2.231, 14.165], ["Si", 3.752, 4.465, 14.398], ["Si", 7.525, 4.506, 14.401], ["Si", 5.624, 2.779, 15.369], ["Si", 1.896, 2.782, 15.389], ["Co", 5.634, 5.056, 15.561], ["Co", 1.884, 5.05, 15.628], ["Si", 3.76, 1.064, 16.145], ["Si", 7.519, 1.071, 16.15], ["Si", 7.507, 5.605, 16.867], ["Si", 3.771, 5.601, 16.871], ["Co", 5.636, 1.637, 17.335], ["Co", 1.884, 1.628, 17.343], ["Si", 5.64, 3.935, 17.66], ["Si", 1.88, 3.925, 17.682], ["Si", 7.518, 2.216, 18.519], ["Si", 3.761, 2.216, 18.521], ["Co", 3.765, 4.483, 18.883], ["Co", 7.514, 4.486, 18.883], ["Si", 5.64, 0.511, 19.326], ["Si", 1.88, 0.508, 19.332], ["Si", 5.639, 5.049, 20.099], ["Si", 1.882, 5.049, 20.096], ["Co", 7.518, 1.082, 20.519], ["Co", 3.761, 1.082, 20.518], ["Si", 3.761, 3.354, 20.906], ["Si", 7.518, 3.355, 20.903]], "upper_crystal": {"fills_the_heights_above_A": 21.311, "vectors_A": [[3.7587, 0.0, 0.0], [-1.8793, 6.233, 0.0], [-1.8793, 2.8332, 1.6027]], "atoms_A": [["Co", 7.519, 5.622, 12.496], ["Si", 7.519, 4.489, 14.5], ["Si", 7.519, 2.223, 18.506]]}}, "run_times": ["r²SCAN relaxation between two leads, in our DFT code (121 atoms): 16 s on one H200.", "r²SCAN relaxation of a bicrystal and its third vector, in our DFT code, 2 runs (90 to 180 atoms): 171 to 198 s each on 32 vCPUs (AMD EPYC, Intel Xeon).", "r²SCAN relaxation of a bicrystal and its third vector, in our DFT code, 2 runs (90 to 180 atoms): 11 to 14 s each on one H200.", "r²SCAN relaxation between two leads, in our DFT code, 2 runs (121 to 242 atoms): 90 to 967 s each on 32 vCPUs (AMD EPYC, Intel Xeon).", "r²SCAN transmission in our DFT code, 2 runs (181 to 362 atoms): 127 to 421 s each on one H100.", "PBEsol transmission in our DFT code, 2 runs (181 to 362 atoms): 108 to 323 s each on one H100.", "LAK transmission in our DFT code, 2 runs (181 to 362 atoms): 141 to 468 s each on one H100.", "r²SCAN transmission in our DFT code (181 atoms): 1,387 s on 32 vCPUs (AMD EPYC).", "PBEsol transmission in our DFT code (181 atoms): 5,811 s on 32 vCPUs (Intel Xeon).", "LAK transmission in our DFT code (181 atoms): 3,809 s on 32 vCPUs (AMD EPYC)."]}